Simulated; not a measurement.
{"formula": "BaNbO2N", "space_group": "P4/mmm", "property": "electric field gradients and quadrupole couplings", "method": {"name": "r²SCAN", "program": "dft", "known_error": "In our tests on 74 crystals, 83 quadrupole couplings of various elements lay typically 10% from the measured ones, and within 25% four times in five, though small ones can be far off."}, "notes": ["The gradients are for atoms at rest. Vzz is the tensor's principal value of largest size. A coupling is the size of eQVzz/h, for the isotope's tabulated quadrupole moment Q (Stone, IAEA, INDC(NDS)-0833, 2021)."], "caution": "The crystal's structure or ground state is in some doubt; see the notes after the results.", "values": {"sites": {"Ba": {"Vzz_1e21_V_per_m2": 7.5, "asymmetry": 0.0, "isotope": "137Ba", "quadrupole_coupling_size_MHz": 42.8, "highest_NQR_line_MHz": 21.4}, "Nb": {"Vzz_1e21_V_per_m2": -19.2, "asymmetry": 0.0, "Vzz_axis": "along c (towards a neighbouring N)", "isotope": "93Nb", "quadrupole_coupling_size_MHz": 148, "highest_NQR_line_MHz": 24.7}, "O": {"Vzz_1e21_V_per_m2": -3.47, "asymmetry": 0.47, "isotope": "17O", "quadrupole_coupling_size_MHz": 2.15, "highest_NQR_line_MHz": 0.619}, "N": {"Vzz_1e21_V_per_m2": -3.2, "asymmetry": 0.0, "isotope": "14N", "quadrupole_coupling_size_MHz": 1.58, "highest_NQR_line_MHz": 1.19}}}, "structure": {"cell": {"a": 4.117, "c": 4.098}, "sites": [["Ba", "1a", 0, 0, 0], ["Nb", "1d", 0.5, 0.5, 0.5], ["O", "2e", 0, 0.5, 0.5], ["N", "1c", 0.5, 0.5, 0]], "relaxed_in": "r²SCAN", "starting_structure": "a calculated one from the Materials Project"}, "ground_state": {"method": "r²SCAN", "program": "dft", "energy_above_hull_meV_per_atom": 88, "magnetic_order": "none"}, "notes_on_the_results": {"notes": ["By Löwdin's projections, Nb's d orbitals hold 3.18 electrons, and dxy + dx²−y² − (dxz + dyz)/2 − dz² is −0.35, with z along the axis of Vzz. These counts move charge from anions to cations, so they compare only between sites with like neighbours, and to about 0.03 electron. A positive imbalance makes Vzz more positive, but uneven p orbitals, which aren't counted, often outweigh it.", "The remaining notes are on the crystal's structure and ground state.", "The crystal lies 88 meV per atom above another structure of this formula, one from our own calculations in space group Pmc2_1.", "In r²SCAN, a gap as narrow as this crystal's is often half the real one, or less."]}, "run_times": {"this_property": ["r²SCAN single point with electric field gradients (5 atoms, 588 k-points): 4 s on 4 vCPUs (AMD EPYC).", "r²SCAN single point (5 atoms, 588 k-points): 5 s on 4 vCPUs (AMD EPYC).", "Together these used 36 vCPU-seconds."]}}